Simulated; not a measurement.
{"formula": "ZnO", "space_group": "P6_3mc", "property": "the optical frequencies, with the atoms that move in each", "method": {"name": "lattice dynamics at Γ, starting from the crystal as relaxed in PBE", "program": "our DFT code", "run_in": "PBE", "as_run": ["Our DFT code calculated the vibrations at Γ by perturbation theory in PBE, for the relaxed crystal."], "in_general": "The harmonic frequencies at the zone centre of the primitive cell are calculated in the ground state's own method and magnetic order, for a metal or an insulator. They leave out the longitudinal shift, anharmonicity and the rest of the zone, so they can't show that a crystal is stable. Against 15 or more crystals' measurements, r²SCAN's and HSE06's highest frequency was typically 2 or 3% off, more if soft. Our DFT code gives the force constants, or VASP the forces on displaced atoms, from which our own scripts take them. The scripts impose the crystal's symmetry and the acoustic sum rule, and find the modes."}, "notes": ["Our DFT code calculated the vibrations at Γ by perturbation theory in PBE, for the relaxed crystal."], "structure": {"cell": {"a": 3.279, "c": 5.293}, "sites": [["Zn", "2b", "1/3", "2/3", 0], ["O", "2b", "1/3", "2/3", 0.3791]], "relaxed_in": "PBE", "starting_structure": "a measured one from the Crystallography Open Database"}, "values": {"lowest_optical_vibration_at_Γ_in_cm⁻¹": 91, "highest_vibration_at_Γ_without_the_longitudinal_shift_in_cm⁻¹": 509}, "notes_on_the_results": {"notes": ["Optical vibrations at Γ in cm⁻¹, each with the element that has the largest share of its kinetic energy: 91 (×2, 86% Zn), 245 (99% Zn), 345 (80% O), 365 (×2, 80% O), 395 (×2, 86% O), 509 (99% O). In a polar crystal these are the transverse frequencies.", "Each element's frequency in cm⁻¹, if one of its atoms moved in every primitive cell, all in step, with the other atoms held, as a root mean square over sites and directions: Zn 180 and O 374. That leaves out the forces between an atom and its own copies, the nearest 3.3 Å away, so an atom that moved alone could be far faster. The root mean square of all the frequencies at Γ, with the three acoustic ones as zero, is 294 cm⁻¹."]}, "run_times": {"this_calculation": ["Our DFT code, PBE DFPT Γ-point phonons with their ground state (4 atoms, 847 k-points): 19 s on 4 vCPUs (Intel Xeon)."]}}